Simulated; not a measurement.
{"formula": "SnMoF6", "space_group": "C2/m", "property": "shifts of the vibrations at Γ with pressure", "method": {"name": "harmonic modes at Γ, from force constants by displacements in r²SCAN+U, in cells with 2% less and more volume, with the shape and atoms relaxed, in the same magnetic order", "program": "The DFT code, with our own scripts for the modes and their slopes", "known_error": "We haven't tested a magnet's slopes against measurement, but in 14 insulators without moments, half of 62 measured slopes, all under 10 cm⁻¹ per GPa, were met within 0.4."}, "notes": ["A Grüneisen parameter is −d ln ν/d ln V, and a slope is that times the frequency over the bulk modulus, both at zero pressure and 0 K.", "A line whose frequency is imaginary or zero is given no shift.", "In our tests, two codes' Grüneisen parameters differed by up to 0.15 for lines above 170 cm⁻¹, and mostly by up to 0.4 for those from 90 to 150, and none under 90 was compared. For a line near 90 cm⁻¹ that pressure softens fast, they were −5.9 and −4.4.", "Polar modes are taken at their transverse frequencies.", "The cell's angles change too, so the axes' changes needn't add up to the volume's.", "A negative frequency is an imaginary one.", "Wavevectors q are in the reciprocal axes of the conventional cell.", "The values leave out spin–orbit coupling.", "The remaining notes are on the crystal's structure and ground state.", "The gap in r²SCAN+U may be too narrow, but a U on Mo or W can also open a gap in a crystal that is really a metal.", "r²SCAN+U can choose the wrong magnetic order, or give one to a crystal that really has none.", "With a U, an order of the d orbitals can distort a crystal far more than it really does."], "caution": "Some of these results are doubtful; see the notes after them.", "values": {"highest_mode_slope_cm-1_per_GPa": 3.3, "highest_mode_gruneisen_parameter": 0.06, "least_gruneisen_parameter_of_modes_from_50_cm-1": -0.6, "modes": [{"frequency_cm-1": -28, "symmetry": "Bg", "allowed_in": "Raman", "gruneisen_parameter": null, "slope_cm-1_per_GPa": null, "kinetic_energy_and_motion": "F 100%; turns MoF₆ groups"}, {"frequency_cm-1": 77, "symmetry": "Bg", "allowed_in": "Raman", "gruneisen_parameter": 5.3, "slope_cm-1_per_GPa": 39.9, "kinetic_energy_and_motion": "F 100%; turns MoF₆ groups"}, {"frequency_cm-1": 80, "symmetry": "Bu", "allowed_in": "infrared", "gruneisen_parameter": 0.9, "slope_cm-1_per_GPa": 7.0, "kinetic_energy_and_motion": "Sn 48%, F 46%"}, {"frequency_cm-1": 82, "symmetry": "Au", "allowed_in": "infrared", "gruneisen_parameter": 0.6, "slope_cm-1_per_GPa": 5.1, "kinetic_energy_and_motion": "Sn 51%, F 45%"}, {"frequency_cm-1": 110, "symmetry": "Bu", "allowed_in": "infrared", "gruneisen_parameter": -0.2, "slope_cm-1_per_GPa": -2.0, "kinetic_energy_and_motion": "Sn 62%, F 27%"}, {"frequency_cm-1": 124, "symmetry": "Au", "allowed_in": "infrared", "gruneisen_parameter": -0.2, "slope_cm-1_per_GPa": -3.0, "kinetic_energy_and_motion": "F 85%; bends MoF₆ groups"}, {"frequency_cm-1": 130, "symmetry": "Bu", "allowed_in": "infrared", "gruneisen_parameter": -0.6, "slope_cm-1_per_GPa": -7.2, "kinetic_energy_and_motion": "F 77%; bends MoF₆ groups"}, {"frequency_cm-1": 133, "symmetry": "Ag", "allowed_in": "Raman", "gruneisen_parameter": 3.8, "slope_cm-1_per_GPa": 49.5, "kinetic_energy_and_motion": "F 100%; turns MoF₆ groups"}, {"frequency_cm-1": 165, "symmetry": "Au", "allowed_in": "infrared", "gruneisen_parameter": -0.1, "slope_cm-1_per_GPa": -1.6, "kinetic_energy_and_motion": "F 99%; bends MoF₆ groups"}, {"frequency_cm-1": 180, "symmetry": "Bg", "allowed_in": "Raman", "gruneisen_parameter": 0.91, "slope_cm-1_per_GPa": 16.1, "kinetic_energy_and_motion": "F 100%; bends MoF₆ groups"}, {"frequency_cm-1": 193, "symmetry": "Au", "allowed_in": "infrared", "gruneisen_parameter": -0.05, "slope_cm-1_per_GPa": -0.9, "kinetic_energy_and_motion": "F 74%, Mo 25%; bends MoF₆ groups"}, {"frequency_cm-1": 194, "symmetry": "Bu", "allowed_in": "infrared", "gruneisen_parameter": -0.1, "slope_cm-1_per_GPa": -1.8, "kinetic_energy_and_motion": "F 81%, Mo 19%; bends MoF₆ groups"}, {"frequency_cm-1": 197, "symmetry": "Ag", "allowed_in": "Raman", "gruneisen_parameter": 1.17, "slope_cm-1_per_GPa": 22.7, "kinetic_energy_and_motion": "F 100%; bends MoF₆ groups"}, {"frequency_cm-1": 230, "symmetry": "Bu", "allowed_in": "infrared", "gruneisen_parameter": 0.19, "slope_cm-1_per_GPa": 4.3, "kinetic_energy_and_motion": "F 84%, Mo 16%; bends MoF₆ groups"}, {"frequency_cm-1": 232, "symmetry": "Ag", "allowed_in": "Raman", "gruneisen_parameter": 0.12, "slope_cm-1_per_GPa": 2.8, "kinetic_energy_and_motion": "F 100%; bends MoF₆ groups"}, {"frequency_cm-1": 433, "symmetry": "Bu", "allowed_in": "infrared", "gruneisen_parameter": 0.48, "slope_cm-1_per_GPa": 20.6, "kinetic_energy_and_motion": "F 55%, Mo 44%; stretches Mo–F antisymmetrically"}, {"frequency_cm-1": 464, "symmetry": "Bu", "allowed_in": "infrared", "gruneisen_parameter": 0.17, "slope_cm-1_per_GPa": 7.6, "kinetic_energy_and_motion": "F 61%, Mo 38%; stretches Mo–F antisymmetrically"}, {"frequency_cm-1": 467, "symmetry": "Au", "allowed_in": "infrared", "gruneisen_parameter": 0.25, "slope_cm-1_per_GPa": 11.7, "kinetic_energy_and_motion": "F 62%, Mo 37%; stretches Mo–F antisymmetrically"}, {"frequency_cm-1": 477, "symmetry": "Ag", "allowed_in": "Raman", "gruneisen_parameter": 0.02, "slope_cm-1_per_GPa": 0.9, "kinetic_energy_and_motion": "F 100%; stretches Mo–F antisymmetrically"}, {"frequency_cm-1": 485, "symmetry": "Bg", "allowed_in": "Raman", "gruneisen_parameter": 0.28, "slope_cm-1_per_GPa": 13.4, "kinetic_energy_and_motion": "F 100%; stretches Mo–F antisymmetrically"}, {"frequency_cm-1": 605, "symmetry": "Ag", "allowed_in": "Raman", "gruneisen_parameter": 0.06, "slope_cm-1_per_GPa": 3.3, "kinetic_energy_and_motion": "F 100%; stretches Mo–F symmetrically"}], "bulk_modulus_GPa": 10, "percent_change_of_axes_for_1_percent_of_volume": {"a": 0.28, "b": -0.04, "c": 0.57}}, "structure": {"cell": {"a": 10.063, "b": 6.146, "c": 5.895, "beta": 124.87}, "sites": [["Sn", "2a", 0, 0, 0], ["Mo", "2d", 0, 0.5, 0.5], ["F", "4i", 0.2717, 0, 0.1553], ["F", "8j", 0.0593, 0.2761, 0.3397]], "relaxed_in": "r²SCAN+U (U = 2.7 eV on Mo)", "starting_structure": "a calculated one, made by putting other elements into a structure from the Materials Project or the Crystallography Open Database and relaxing it with the learned potential PET-OMat"}, "ground_state": {"method": "r²SCAN+U", "program": "dft", "energy_above_hull_meV_per_atom": 144, "magnetic_order": "ferromagnetic", "kind_of_order_is_decided_in_this_method": false}, "notes_on_the_results": {"notes": ["The lowest frequency is too near zero to tell whether the crystal would distort, since for such a vibration a real one under 29 cm⁻¹ can't be told from an imaginary one.", "Its harmonic spectrum, by frozen waves, has a mode of 83i cm⁻¹ at q = (1/2, 1/2, 1/2), so the crystal may distort at 0 K, and all of this is for the undistorted structure.", "The remaining notes are on the crystal's structure and ground state.", "The crystal's relaxation moved far from the starting structure.", "The crystal's relaxation began in space group Fm-3m with 8 atoms in the primitive cell, and didn't keep that symmetry.", "The magnetic order is undecided, since the lowest states are too close to rank with confidence.", "The gap depends on the order: in r²SCAN+U and on the same k-points, another state, with opposed spins and no net moment, has a gap that is 0.13 eV wider."]}, "run_times": {"this_property": ["r²SCAN+U relaxation in a fixed cell, 9 runs (8 atoms, 294 k-points, spin-polarised): from 15 s (1 step) to 43 s (5 steps) on 16 vCPUs (AMD EPYC), summing to 4.2 min.", "r²SCAN+U finite-difference Γ-point phonons with their ground state, 3 runs (8 atoms, 105 k-points, spin-polarised): 74 s to 2.1 min each on 16 vCPUs, summing to 5.3 min.", "Together these used 2.5 vCPU-hours."]}}